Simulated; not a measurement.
{"property": "capture of carriers at a defect's level", "host": "β-Si₃N₄", "formula": "Si3N4", "space_group": "P6_3/m", "defect": "O on a site of N next to Si on a site of N", "symbol": "O_N–Si_N", "level": "(-1/-2)", "lies_on": "site 2 of N's 2 kinds (3 Si at a mean 1.74 Å in the crystal) and site 2 of N's 2 kinds (3 Si at a mean 1.74 Å in the crystal)", "series": ["Capture at the levels of O_N–Si_N in β-Si₃N₄", "Capture at the (-1/-2) level of O_N in β-Si₃N₄, alone and with a neighbouring defect", "Capture at the (-1/-2) level of Si_N in β-Si₃N₄, alone and with a neighbouring defect"], "method": "Every value is calculated by DFT, and not measured, in our plane-wave PAW DFT code. Each is under its method's name: the screened hybrid HSE06; DD-r²SCAN, which is r²SCAN with a share of 1/ε∞ = 0.248 of unscreened exact exchange; the middle-range hybrid HISS; or plain r²SCAN, whose gap is too narrow. The cell has 168 sites, on r²SCAN's lattice, with one mean-value k-point and smooth cutoffs centred on 510 eV (HSE06 and HISS) and 540 eV (DD-r²SCAN and r²SCAN). Each charge's start came from a search of many sites, shapes and spins in r²SCAN and HSE06, on an earlier build. HSE06 relaxed those starts. To find two states that a downhill path joins, one charge's structure is then given the other charge and relaxed. Each method relaxed both states at those spins, and followed each along the line through the minima, with closed shells kept unpolarised. Lower electronic states were searched for at both minima's structures, and not at the other points. The points take a looser SCF tolerance than the default, which moved a test's energy by under 0.2 meV. Where the carrier leaves its orbital on the defect, the difference of the two curves is extended as a straight line. Levels have Kumagai and Oba's correction (Phys. Rev. B 89, 195205), and count from that method's own band edges. The ions beyond the cell are added, as a second vibration that a point charge displaces, to the relaxation energies, Huang–Rhys factors, light, barriers and cross-sections. Cross-sections follow Alkauskas, Yan and Van de Walle (Phys. Rev. B 90, 075202), on each method's anharmonic curves. All take HSE06's electron–phonon coupling with the bands within 26 meV of the edge, uncorrected for the cell's charge, and a point charge's Sommerfeld factor at HSE06's harmonic mean mass. That analysis is by our own code. There is no spin–orbit coupling, dispersion term, vibrational entropy or narrowing of the gap by vibrations.", "lab_check": {"result": "This kind missed most of the marks that were set before it was compared with measurements. Only its levels passed. The figures are HSE06's, mostly for Si, Ge and GaN, and no gate oxide or silicon nitride was checked.", "levels": "Passed in HSE06 and DD-r²SCAN, and missed in the other two. 55 of 57 were found, and missed by 0.13 eV on average (10% of the gap), and by up to 0.67. DD-r²SCAN's missed by 0.13, HISS's by 0.18 and r²SCAN's by 0.28. Differences within a host missed by 0.14 eV, which is 90% of their mean size, though those over 0.2 eV had the right sign in 93% of pairs. The only three in oxides (Ga₂O₃ and ZnO) were all about 0.4 eV too shallow (34 to 71% of their depth). HSE06's gaps of GaN and AlN are 8% too narrow, and the other hybrids' 5 to 16% too wide. Oxides' gaps may be further off.", "relaxation_energies": "Missed. 20 were too large by 0.17 eV on average (53% of the measured mean), as an offset and not a factor, and the other hybrids' were larger still. In GaN about 0.07 eV of that comes from how the measured ones are defined. Changes within a host were good to 28%, and those over 0.1 eV had the right sign in 96% of pairs. Ten phonon energies were 37% too low, largely as they leave out the ions beyond the cell.", "light": "Missed. All 16 energies were too low, by 0.45 eV on average (17%; DD-r²SCAN's missed by 12% and HISS's by 11%) and by up to 1.3 in ZnO, though changes over 0.2 eV within a host all had the right sign. Ten widths in GaN were within 11% on average, but their order was unreliable.", "cross_sections": "Missed badly. 30 of 44 got a value. The 16 that release under three times their relaxation energy were off by a median factor of 10, and by up to 10⁵. The other 14 were off by a median factor of about 6,000, and by up to 10¹⁰ or more, nearly all too low, as were all 7 at attractive centres.", "barriers": "Missed. The cross-sections' own had a value for only 11, which missed by 0.02 eV on average, or as much as their size. Of the 16 classical barriers on the curves, 8 were under 0.1 eV, and the rest were 0.12 to 2.3 eV. So a high barrier or a small cross-section here doesn't show that the real capture is slow."}, "known_error": "A random sample, of 69 levels of 25 defects, was repeated in HSE06 in a cell about twice as large, at one k-point. In gaps over 2 eV the levels moved by 0.3% of the gap on average, the relaxation energies by 1.5% of their mean and the barriers by 5% of theirs. In narrower gaps those were 1.3%, 7% and 27%, the last mostly in a few cases. Cross-sections typically moved under twofold, but at worst by over 10⁵ (in Ge). By the later, fuller set of those repeats, about one in nine distances between the minima, and one in seven Huang–Rhys factors, moved by 10% or more. Searching 26 crossings in all coordinates changed their barriers by about 20% of their mean, and lowered 5 by over 0.1 eV. In a small cell, VASP's HSE06 repeated 172 sums of the two relaxation energies to 0.3% of their mean in the wider gaps, and to 0.5% in the narrower. In one more it ended in another electronic state, and was 55% higher. A barrier that rests on an extended curve is rough. Searching 61 defects again, with three times the random moves, found a lower state at 7 of their 183 stable charges (4%).", "definitions": "Q is the mass-weighted distance along the straight line from the higher charge's minimum (x = 0) to the lower's (x = 1). A charge's relaxation energy is its energy at the other's structure above its own minimum. Its phonon energy is from the cell's curvature along Q about that minimum, and its Huang–Rhys factor counts the phonons in its relaxation. A barrier on the curves is the least classical energy at which the two states meet, with the carrier at its band's edge. Tunnelling or a crossing off the line can make a real activation energy far lower, and a repulsive centre's field adds to it. Marcus's is (released − λ)²/4λ, for the mean relaxation energy λ, where the two are within twofold. A capture is inverted if it releases more than the final charge's relaxation energy. Light's energies are vertical ones, between the level and that band's edge. They're given where they lie in the gap and both charges keep the carrier on the defect, and don't show that it glows. A width is at half height, for a Gaussian. It takes one vibration along the line for all those in the cell, and so is narrower than they would give wherever soft and stiff ones both take part. A cross-section is for direct capture by many phonons alone, into one final structure, and is the coefficient over √(3kT/m), with the density-of-states mass. It leaves out capture through excited or hydrogen-like states, other vibrations, Auger capture and light, so a real one can be far larger. The carrier is taken to be in its band, though many oxides trap holes by themselves. A host's atom between the sites, with an empty site beside it, has sometimes just swung aside by about 1 Å, with its bonds whole. A small v is a vacancy.", "notes_with_values_in_HSE06_unless_they_name_another_method": ["Some of these results are doubtful; see the notes after them."], "band_gap_eV": {"HSE06": 5.77, "DD-r²SCAN": 6.95, "HISS": 6.62, "r²SCAN": 4.99}, "level_above_valence_band_eV": {"HSE06": 4.32, "DD-r²SCAN": 5.08, "HISS": 5.05, "r²SCAN": 3.77}, "distance_between_the_minima_u½Å": {"HSE06": 4.27, "DD-r²SCAN": 4.14, "HISS": 4.18, "r²SCAN": 4.23}, "longest_move_of_an_atom_Å": {"HSE06": 0.48, "DD-r²SCAN": 0.45, "HISS": 0.45, "r²SCAN": 0.48}, "part_of_each_relaxation_energy_from_ions_beyond_the_cell_eV": 0.21, "states": [{"charge": -1, "net_spin_μB": 1, "structure_in_HSE06": "One Si lies between the sites, with 4 Si at 2.17 to 2.54 Å and 1 N at 2.80 Å. One O lies 0.76 Å from a 3-fold site of N, with 2 Si at 1.59 to 1.66 Å. A 3-fold site of N is empty, 1.09 Å from the Si and 3.19 Å from the O. Those two atoms are 2.89 Å apart.", "relaxation_energy_eV": {"HSE06": 1.86, "DD-r²SCAN": 1.95, "HISS": 2.01, "r²SCAN": 1.82}, "phonon_energy_meV": {"HSE06": 35, "DD-r²SCAN": 37, "HISS": 37, "r²SCAN": 36}, "Huang_Rhys_factor": {"HSE06": 48.0, "DD-r²SCAN": 49.0, "HISS": 50.0, "r²SCAN": 47.0}}, {"charge": -2, "net_spin_μB": 0, "structure_in_HSE06": "One Si lies between the sites, with 4 Si at 2.17 to 2.69 Å and 1 N at 2.76 Å. One O lies between the sites, with 2 Si at 1.63 to 1.64 Å. A 3-fold site of N is empty, 1.10 Å from the Si and 3.26 Å from the O. A 3-fold site of N is empty, 2.30 Å from the Si and 1.20 Å from the O. The two empty sites are 2.81 Å apart. Those two atoms are 3.06 Å apart.", "relaxation_energy_eV": {"HSE06": 0.9, "DD-r²SCAN": 0.88, "HISS": 0.86, "r²SCAN": 0.88}, "phonon_energy_meV": {"HSE06": 35, "DD-r²SCAN": 35, "HISS": 35, "r²SCAN": 35}, "Huang_Rhys_factor": {"HSE06": 21.0, "DD-r²SCAN": 21.0, "HISS": 20.0, "r²SCAN": 21.0}}], "electron_capture": {"reaction": "O_N–Si_N(-1) + e⁻ → O_N–Si_N(-2)", "centre": "repulsive", "energy_released_eV": {"HSE06": 1.44, "DD-r²SCAN": 1.87, "HISS": 1.58, "r²SCAN": 1.22}, "barrier_on_the_curves_eV": {"HSE06": "not found, as the level stops moving", "DD-r²SCAN": "not found, as the level stops moving", "HISS": "not found, as the level stops moving"}, "emitted_light_eV": {"HSE06": 0.55, "DD-r²SCAN": 0.99, "HISS": 0.71, "r²SCAN": 0.34}, "its_width_at_0_K_eV": {"HSE06": 0.41, "DD-r²SCAN": 0.41, "HISS": 0.41}, "absorbed_light_that_frees_the_carrier_eV": {"HSE06": 3.3, "DD-r²SCAN": 3.83, "HISS": 3.59, "r²SCAN": 3.04}, "direct_multiphonon_cross_section_at_300_K_cm²": {"r²SCAN": 1.7e-17}, "in_HSE06": {"coupling_eV_per_u½Å": 0.033, "coupling_taken_at": "O_N–Si_N(-2)", "Sommerfeld_factor_at_300_K": 0.0019}}, "hole_capture": {"reaction": "O_N–Si_N(-2) + h⁺ → O_N–Si_N(-1)", "centre": "attractive", "energy_released_eV": {"HSE06": 4.32, "DD-r²SCAN": 5.08, "HISS": 5.05, "r²SCAN": 3.77}, "barrier_rests_on_an_extended_curve_in": "HSE06, DD-r²SCAN, HISS and r²SCAN", "barrier_on_the_curves_eV": {"HSE06": "1.9 to over 2.5, by where the extension begins", "DD-r²SCAN": "over 2.5", "HISS": "over 2.5", "r²SCAN": "1.2 to 1.9, by where the extension begins"}, "emitted_light_eV": {"HSE06": 2.47, "DD-r²SCAN": 3.12, "HISS": 3.03, "r²SCAN": 1.95}, "its_width_at_0_K_eV": {"HSE06": 0.57, "DD-r²SCAN": 0.59, "HISS": 0.59, "r²SCAN": 0.56}, "absorbed_light_that_frees_the_carrier_eV": {"HSE06": 5.22, "DD-r²SCAN": 5.96, "HISS": 5.91, "r²SCAN": 4.65}, "doubts_on_the_cross_section": "An attractive centre often captures much faster through its hydrogen-like states.", "direct_multiphonon_cross_section_at_300_K_cm²": {"DD-r²SCAN": "under 1e-24", "HISS": "under 1e-24"}, "in_HSE06": {"coupling_eV_per_u½Å": 0.015, "coupling_taken_at": "O_N–Si_N(-1)", "Sommerfeld_factor_at_300_K": 41.0}}, "agreement_between_methods": {"the_level_lies": {"in the gap's upper half": "HSE06, DD-r²SCAN, HISS and r²SCAN"}, "the_electron's_capture_is": {"inverted": "HSE06, DD-r²SCAN, HISS and r²SCAN"}, "the_hole's_capture_is": {"inverted": "HSE06, DD-r²SCAN, HISS and r²SCAN"}, "range_of_λ_among_the_hybrids_as_percent_of_its_mean": 4}, "atoms_in_HSE06": {"orbital_that_takes_the_carrier": "By Löwdin's projections at x = 0.4 and one k-point, which can make like atoms differ, it has 45% on Si6 (mostly p), 10% on Si5 (mostly p) and 10% on Si1 (mostly p), and 3% on the half of the atoms that is furthest from the defect.", "bonds_and_near_distances_that_change_most_Å_from_-1_to_-2": ["Si2–N1 1.721 → 1.899", "Si6–N3 1.745 → 1.860", "Si2–O1 1.592 → 1.635", "Si2–N2 1.709 → 1.752", "Si2–N4 1.737 → 1.777", "Si3–O1 1.660 → 1.625"], "columns": "atom | place at x = 0, in Å from the defect's middle | move to x = 1, in Å | moments at x = 0 and 1, in μB | Bader charges likewise", "nearest_atoms": ["Si1 | 0.39 -0.67 0.62 | 0.00 -0.03 -0.09 | 0.13 0.00 | 1.05 1.02", "O1 | 0.30 1.45 -1.34 | -0.43 0.03 -0.22 | 0.06 0.00 | -1.71 -1.71", "Si2 | 1.47 1.75 -2.39 | -0.03 -0.06 0.38 | 0.01 0.00 | 3.23 2.94", "Si3 | -0.77 0.24 -0.97 | -0.15 -0.05 0.00 | 0.03 0.00 | 1.82 1.83", "Si4 | -0.66 0.26 2.31 | 0.05 0.01 -0.09 | 0.03 0.00 | 1.84 1.82", "Si5 | -0.48 -2.68 0.69 | -0.01 0.00 -0.02 | 0.10 0.00 | 1.88 1.83", "N1 | 0.70 1.18 -3.82 | 0.09 -0.06 0.12 | 0.00 0.00 | -2.40 -2.36", "Si6 | 1.44 1.62 0.92 | 0.14 0.09 -0.30 | 0.35 0.00 | 2.34 1.91", "N2 | 1.70 3.44 -2.25 | -0.04 -0.02 0.08 | 0.00 0.00 | -2.39 -2.39", "N3 | 0.63 1.44 2.46 | 0.08 0.00 -0.22 | 0.04 0.00 | -2.41 -2.37", "N4 | 3.01 0.99 -2.19 | 0.04 -0.02 0.04 | 0.00 0.00 | -2.39 -2.38", "N5 | 1.69 3.37 0.74 | 0.06 0.11 0.05 | 0.04 0.00 | -2.38 -2.40"]}, "curves_in_HSE06": {"columns": "x | Q in u½Å | the cell's energy in eV above its own minimum, of O_N–Si_N(-1) | of O_N–Si_N(-2). Brackets mark a point that the curve leaves out, as one charge's electrons are changing their state there or before it, and a dash one that wasn't obtained.", "points": ["-0.86 | -3.66 | 2.602 | 3.690", "-0.64 | -2.74 | 1.410 | 2.455", "-0.44 | -1.86 | 0.619 | 1.596", "-0.25 | -1.05 | 0.185 | 1.067", "0.00 | 0.00 | 0.000 | 0.690", "0.20 | 0.85 | 0.098 | 0.541", "0.40 | 1.71 | 0.345 | 0.418", "0.60 | 2.56 | 0.682 | 0.258", "0.80 | 3.42 | 1.104 | 0.086", "1.00 | 4.27 | 1.650 | 0.000", "1.27 | 5.44 | (2.602) | 0.255", "1.41 | 6.02 | (3.169) | 0.623", "1.59 | 6.78 | – | 1.425", "1.76 | 7.53 | – | 2.628"]}, "host_crystal": {"primitive_cell_Å": ["0.0000 0.0000 -2.9061", "3.8027 -6.5865 0.0000", "-7.6055 0.0000 0.0000"], "supercell_matrix": [[0, 2, 1], [0, 1, -1], [-4, -1, 0]], "nearest_image_Å": 13.2, "means_over_directions_in_r²SCAN": {"optical_permittivity": 4.02, "static_permittivity": 7.75, "mean_longitudinal_optical_phonon_meV": 130}, "masses_of_one_band_and_valley_in_HSE06": {"electron": {"density_of_states": 0.71, "harmonic_mean": 0.47}, "hole": {"density_of_states": 1.0, "harmonic_mean": 0.96}}}, "notes_on_the_results": {"notes_with_values_in_HSE06_unless_they_name_another_method": ["In O_N–Si_N(-2), O has left its site.", "In HSE06, DD-r²SCAN and HISS the level stops moving along the line before it reaches the conduction band. An excited state, which an extended curve may follow, or other motions could still take it there, so this doesn't show that electrons are captured slowly.", "In HSE06 and r²SCAN the range of the hole's barrier includes an extension from a point at which two orbitals seem to mix, which tends to be too high."]}, "run_times": ["HSE06 relaxation and search for lower electronic states in our DFT code, 3 runs (168 atoms): 18 to 27 s each on one H100.", "HSE06 in our DFT code: both charges' relaxations, the points of both curves, and the searches for lower electronic states (168 atoms): 126 s on one H100.", "HSE06 relaxation of the perfect supercell, and band edges in the primitive cell, in our DFT code (168 atoms): 12 s on one H200.", "HSE06 electron–phonon couplings with the band edges in our DFT code (168 atoms): 106 s on one H100.", "DD-r²SCAN in our DFT code: both charges' relaxations, the points of both curves, and the searches for lower electronic states (168 atoms): 199 s on one H100.", "DD-r²SCAN relaxation of the perfect supercell, and band edges in the primitive cell, in our DFT code (168 atoms): 16 s on one H200.", "HISS in our DFT code: both charges' relaxations, the points of both curves, and the searches for lower electronic states (168 atoms): 169 s on one H100.", "HISS relaxation of the perfect supercell, and band edges in the primitive cell, in our DFT code (168 atoms): 27 s on one H200.", "r²SCAN in our DFT code: both charges' relaxations, the points of both curves, and the searches for lower electronic states (168 atoms): 565 s on 32 vCPUs (Intel Xeon 6975P-C).", "r²SCAN relaxation of the perfect supercell, and band edges in the primitive cell, in our DFT code (168 atoms): 9 s on 32 vCPUs (AMD EPYC)."]}